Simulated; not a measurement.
{"formula": "Ba2ThPuS6", "space_group": "P2_1/c", "property": "magnetic ground state among collinear orders", "method": {"name": "r²SCAN+rVV10", "program": "dft", "known_error": "On compounds of Ce, Yb and the actinides in our tests, it told rightly whether a magnet has a net moment or is an antiferromagnet in 29 of 41, and gave moments to 30 of 43 that have no magnetic order."}, "notes": ["The moments are spins alone, and a site's is that within a sphere whose radius is about 0.4 of its atom's shortest bond.", "A label such as S1 counts that element's sites, in the structure's order.", "The values with spin–orbit coupling rest on a further run, with no atom moved and the spins started along c. All the others leave it out. A small change in an actinide's spin doesn't show that the coupling matters little.", "A partly filled 5f shell has several states in r²SCAN, and a calculation can end in one that is up to 0.1 eV per atom above the lowest, with another gap and another ranking of the magnetic orders.", "The moments on plutonium are the spins alone, without the orbital moment, which opposes the spin and is usually as large or larger. The real moments on plutonium, and their order, may be quite different, or they may vanish.", "r²SCAN puts the filled 5f levels of plutonium too high and the empty ones too low, so the real gap may be much wider than r²SCAN's."], "caution": "Some of these results are doubtful; see the notes after them.", "values": {"magnetic_order": "ferromagnetic", "kind_of_order_is_decided_in_this_method": false, "net_moment_μB_per_formula_unit": 4.0, "magnetisation_T": 0.16, "site_moments_μB": {"Pu": 3.96, "S1": -0.04, "S2": -0.04, "S3": -0.04}, "with_spin_orbit": {"sizes_of_spin_moments_μB": {"Pu": 3.75}, "net_spin_moment_μB_per_formula_unit": 3.85}, "without_it_on_the_same_k_points": {"sizes_of_spin_moments_μB": {"Pu": 3.96}, "net_spin_moment_μB_per_formula_unit": 4.0}, "list_of_orders": [{"order": "parallel spins", "energy_meV_per_magnetic_atom": 0}, {"order": "spins opposed in all of the Pu–Pu pairs at 7.21 Å and all at 7.38 Å", "energy_meV_per_magnetic_atom": 0.7}, {"order": "spins opposed in none of the Pu–Pu pairs at 7.21 Å and all at 7.38 Å", "energy_meV_per_magnetic_atom": 0.8}, {"order": "spins opposed in all of the Pu–Pu pairs at 7.21 Å and none at 7.38 Å", "energy_meV_per_magnetic_atom": 0.9}]}, "structure": {"cell": {"a": 7.207, "b": 7.599, "c": 12.652, "beta": 124.46}, "sites": [["Ba", "4e", 0.2702, 0.0658, 0.7508], ["Th", "2a", 0, 0, 0], ["Pu", "2d", 0.5, 0, 0.5], ["S", "4e", 0.1597, 0.0295, 0.2543], ["S", "4e", 0.2539, 0.6979, 0.0513], ["S", "4e", 0.3562, 0.203, 0.0476]], "relaxed_in": "r²SCAN+rVV10", "starting_structure": "a calculated one from the Alexandria database"}, "ground_state": {"method": "r²SCAN+rVV10", "program": "dft", "energy_above_hull_meV_per_atom": 34}, "notes_on_the_results": {"notes": ["A run with spin–orbit coupling can settle in several states, so it was started both afresh and from the saved density of a run without the coupling. The two ended 1 meV per Pu atom apart, which is too close to rank. The values with the coupling are those of the start from the density, and the fresh start had a gap of 0.95 eV. These starts can't rule out a still lower state. Each run that read the density was on the DFT code, and its time includes a repeat of the run that saved it.", "By their coarse meshes of k-points, the list's energies can be several meV off.", "The magnetic order is undecided, since the lowest states are too close to rank with confidence. One of them has opposed spins and no net moment, and the values are for another. The spins lie 7.2 Å or more apart and hardly couple, so they would be paramagnetic at all but the lowest temperatures.", "This is the lowest state found from six collinear starts. The list's distances and energies, per Pu, are from rougher runs with fewer k-points, on the structure relaxed from parallel spins. The gap depends on the order: in r²SCAN+rVV10 and on the same k-points, another state, with opposed spins and no net moment, has a gap that is 0.06 eV wider. In the rougher runs, an opposed order at +1.2 meV per Pu has a gap in r²SCAN+rVV10 that is 0.13 eV wider than parallel spins'. The list leaves out further states, from +1.2 up."]}}